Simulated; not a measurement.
{"formula": "Ca2LuTaO6", "space_group": "P2_1/c", "property": "refractive index and optical absorption", "method": {"name": "r²SCAN by independent particles, moved to HSE06's gap, without excitons, local fields, phonons or spin–orbit coupling", "program": "dft", "known_error": "In our tests on 54 crystals with direct gaps over 1.2 eV, it missed the refractive index measured below the gap by 3% on average, while Abbe numbers were about a quarter too high, and absorption near the edge was often only half the measured."}, "notes": ["r²SCAN puts lutetium's filled 4f level too high, so it may form the valence top here or mix into it, where a real crystal's doesn't.", "The onsets share the error of HSE06's gap. In our tests on 35 oxides of early transition metals to which it gave over 4 eV, HSE06's gap was always wider than the measured one, mostly an edge of absorption, by 1.0 eV on average.", "The remaining notes are on the crystal's structure and ground state.", "In a wide-gap oxide of Ti, V, Nb, Ta, Mo or W, the gap in r²SCAN is typically 0 to 15% below the measured edge of absorption, by our tests.", "With spin–orbit coupling a gap in r²SCAN is usually too narrow, so it needn't be nearer the real one than the gap without."], "caution": "Some of these results are doubtful; see the notes after them.", "values": {"refractive_index_at_long_wavelengths": 1.97, "electronic_permittivity": 3.88, "refractive_index_at_589_nm": 2.01, "refractive_index_at_589_nm_by_polarisation": {"at 50° from c": 1.99, "along b": 2.01, "at 15° from a": 2.01}, "birefringence_at_long_wavelengths": 0.017, "birefringence_at_589_nm": 0.018, "abbe_number": 40, "onset_of_direct_absorption_at_1_per_μm_eV": 5.8, "onset_above_band_gap_eV": 0.12, "onset_of_direct_absorption_at_10_per_μm_eV": 5.96, "direct_absorption_at_589_nm_per_μm": 0, "efficiency_of_an_ideal_solar_cell_0.5_μm_thick_by_direct_absorption_percent": 0.0}, "structure": {"cell": {"a": 5.555, "b": 5.764, "c": 9.725, "beta": 124.79}, "sites": [["Ca", "4e", 0.262, 0.0532, 0.7477], ["Lu", "2a", 0, 0, 0], ["Ta", "2d", 0.5, 0, 0.5], ["O", "4e", 0.1554, 0.0429, 0.2636], ["O", "4e", 0.2636, 0.6877, 0.0534], ["O", "4e", 0.3783, 0.2134, 0.0614]], "relaxed_in": "r²SCAN", "starting_structure": "a guess, made by putting other elements into a known structure and scaling its cell"}, "ground_state": {"method": "r²SCAN", "program": "dft", "energy_above_hull_meV_per_atom": 0, "magnetic_order": "none"}, "notes_on_the_results": {"notes": ["Every transition is moved up by 1.26 eV, which makes the least direct gap 5.68 eV, as in HSE06. That is also its band gap.", "The transition across r²SCAN's least direct gap, at Γ, is weak: its Kane energy 2|p|²/m is 0.67 eV, as a mean over polarisations. That is summed over the 2 transitions within about 0.03 eV of the lowest. The first transition at that point whose mean Kane energy is 1 eV or more lies 0.16 eV higher.", "Some polarisation reaches 1 per μm at 5.74 eV, and at 5.88 eV all of them do, a spread of 0.14 eV. The first polarisation lies along b and the last nearly perpendicular to the bc plane, 90° apart.", "Up to 13 eV, the mean ε₂, smoothed by 0.1 eV, has peaks of 5.1 at 7.0 eV, 4.7 at 9.0 eV and 4.6 at 11.9 eV.", "Spin–orbit coupling, which is left out, narrows the least direct gap by 0.09 eV, and may move the onsets by as much."]}, "run_times": {"this_property": ["HSE06 single point with band energies (20 atoms, 24 k-points, bands at 6 k-points): 25 s on 16 vCPUs (Intel Xeon).", "r²SCAN single point with independent-particle optics (20 atoms, 72 k-points, 36-point k-mesh for the optics, 191 bands, k·p interpolation between the k-points): 81 s on 4 vCPUs (Intel Xeon).", "r²SCAN single point with independent-particle optics (20 atoms, 72 k-points, 1 k-point for the optics, 74 empty bands): 37 s on 4 vCPUs (Intel Xeon).", "Together these used 15 vCPU-minutes."]}}